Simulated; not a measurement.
{"formula": "Pa2SI8", "space_group": "C2/m", "property": "relaxed structure and formation energy", "method": {"name": "r²SCAN+rVV10", "program": "dft", "known_error": "On compounds of Pa to Cm in our tests, with or without rVV10, it missed over 50 measured formation enthalpies by 0.07 to 0.08 eV per atom and 147 volumes by 2.2% on average. Its competing phases and elements may have used any of our builds. Put on one zero, their energies agreed within 0.13 meV per atom in nine of ten, but about one magnetic run in fifty ended in another state."}, "notes": ["The values with spin–orbit coupling rest on a further run, with no atom moved. All the others leave it out. With Pa to Cm we haven't tested the coupling's effect on the formation energy against measurement, and it can differ much between functionals and between programs.", "The hull is built from a list of measured and predicted phases of these elements, in the same method. Most of those were relaxed by a learned potential and then loosely by DFT, which in a few left the potential's cell as it was.", "In our tests the cohesive energies of Th to Cm missed by up to 1 eV per atom.", "A label such as I1 counts that element's sites, in the structure's order.", "Our list of phases has no other structure of this formula, so none was compared.", "Few compounds of Pa have been made, so a missing competing phase is likelier than usual.", "Protactinium has no stable isotope, so this crystal is radioactive.", "Where empty 5f levels set the gap, that in r²SCAN+rVV10 can be far narrower than a hybrid functional's, and we haven't tested it against measurement.", "With spin–orbit coupling a gap in r²SCAN+rVV10 is usually too narrow, so it needn't be nearer the real one than the gap without."], "caution": "Some of these results are doubtful; see the notes after them.", "structure": {"cell": {"a": 12.437, "b": 9.806, "c": 8.636, "beta": 93.39}, "sites": [["Pa", "4i", 0.0877, 0, 0.7415], ["S", "2a", 0, 0, 0], ["I", "4i", 0.1486, 0, 0.4006], ["I", "4i", 0.3086, 0, 0.8587], ["I", "8j", 0.0797, 0.2944, 0.7284]], "relaxed_in": "r²SCAN+rVV10", "before_relaxation": {"source": "a calculated one from the Alexandria database", "space_group": "C2/m", "cell": {"a": 11.792, "b": 12.119, "c": 8.884, "beta": 93.69}, "sites": [["Pa", "4i", 0.0884, 0, 0.7446], ["S", "2a", 0, 0, 0], ["I", "4i", 0.1574, 0, 0.4116], ["I", "4i", 0.3242, 0, 0.8542], ["I", "8j", 0.0805, 0.2391, 0.7371]]}}, "values": {"formation_energy_eV_per_atom": -1.058, "energy_above_hull_meV_per_atom": 72, "cohesive_energy_eV_per_atom": 3.64, "band_gap_eV": 1.3, "gap_is_direct": true, "least_direct_gap_eV": 1.3, "density_g_per_cm3": 4.77, "volume_Å3_per_atom": 47.79, "magnetic_order": "none", "formation_energy_with_spin_orbit_eV_per_atom": -1.068, "band_gap_with_spin_orbit_eV": 1.04, "least_direct_gap_with_spin_orbit_eV": 1.05, "dimensions_of_bonding": 1, "is_polar": false, "nearest_neighbours_Å": {"Pa–S": 2.54, "Pa–I": 2.87}, "neighbours": {"Pa": "1 S at 2.54 Å and 5 I at 2.87 to 3.12 Å [PaSI₅ octahedron, angles 84 to 98°]", "S": "2 Pa at 2.54 Å (180° apart)", "I1": "2 Pa at 3.08 and 3.12 Å (96° apart)", "I2": "1 Pa at 2.87 Å", "I3": "1 Pa at 2.89 Å"}, "lowest_mixture_of_other_formulas": [{"formula": "PaI5", "space_group": "P-1", "share_of_atoms": 0.818, "formation_energy_eV_per_atom": -1.032, "structure_is_by_analogy": true}, {"formula": "PaS2I", "space_group": "Pmmn", "share_of_atoms": 0.182, "formation_energy_eV_per_atom": -1.568, "structure_is_from": "Alexandria"}], "energy_above_that_mixture_meV_per_atom": 72}, "notes_on_the_results": {"notes": ["DFT reaches this structure both by itself and after a learned potential has taken the relaxation's first steps. No distortion of lower symmetry was looked for, except any that an order of spins or orbitals brings, so the crystal may be unstable against one.", "The crystal's relaxation moved far from the starting structure.", "Through its 1 S and 5 I, Pa shares an edge with 1 Pa, and a corner with 1 Pa (Pa–S–Pa 180°).", "The strongest bonds, judged by their lengths, form chains, and the shortest contact between those is I–I at 4.03 Å.", "The formation energy is relative to tetragonal Pa, orthorhombic S₈ and solid I₂.", "No moments survive from a start with parallel spins.", "The band gap is direct, at Γ. The valence bands are as high at the zone-boundary point k = (0, 0, 0.5), to within 0.01 eV. Here k is in the reciprocal axes of the conventional cell."]}, "run_times": {"relaxation_and_ground_state": ["The learned potential PET-MAD, first guess at the structure, which DFT may not use (11 atoms): 15 s on 4 vCPUs (AMD EPYC).", "r²SCAN+rVV10 single point, 3 runs (11 atoms): from 18 s (18 k-points) to 45 s (16 k-points, spin-polarised) on 4 vCPUs (Intel Xeon), summing to 1.7 min.", "r²SCAN+rVV10 relaxation, 5 runs (11 atoms): from 6 s (18 k-points, 2 steps) to 35 s (18 k-points, 11 steps) on 16 vCPUs (Intel Xeon), summing to 92 s.", "r²SCAN+rVV10 single point with band energies, 2 runs (11 atoms, 24 k-points): 6 s (bands at 25 k-points) and 21 s (bands at 42 k-points) on 16 vCPUs.", "r²SCAN+rVV10+SOC single point with band energies, 2 runs (11 atoms, 18 k-points): 18 s (with a search for the band edges over many further k-points) and 25 s (bands at 10 k-points) on 16 vCPUs (Intel Xeon).", "Together these used 51 vCPU-minutes."]}}